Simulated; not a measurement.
{"formula": "Bi3SbO7", "space_group": "P-1", "property": "Seebeck coefficient against doping and temperature", "of": {"carriers": "holes"}, "method": {"name": "Boltzmann equation at a constant relaxation time, on HSE06's bands with spin–orbit coupling, as our own script fitted them to its levels and r²SCAN's", "program": "The DFT code and BoltzTraP2 26.3.1", "known_error": "In our only tests with gaps over 1 eV in r²SCAN, on three oxides and TiCoSb, whose gaps reach 2.2 eV, it fell short of all 14 measured coefficients, typically by a third."}, "notes": ["BoltzTraP2 interpolated the bands from 332 k-points that symmetry leaves distinct, and misses further points near the edges by about 1 meV.", "Each mass is that of one parabolic band with as many holes and the same conductivity or Seebeck coefficient.", "The values without an axis are for grains of all orientations side by side. In so low a symmetry the axes are the conductivity's principal ones, which are found anew at each doping and temperature.", "While one sign of carrier conducts, the coefficient depends on how the relaxation time changes with energy, and not on its length. The second set of values has scattering in proportion to the density of states, which in doped crystals missed measurements by more, nearly always falling short, and sometimes had the wrong sign.", "The highest power factor is sought among the dopings of 10¹⁷ to 10²¹ per cm³ that give the coefficient the carriers' own sign, and leave the Fermi level within 0.5 eV of the gap.", "Doping only moves the Fermi level in the static crystal's bands, which is crude at 10²¹ per cm³. Phonon drag and polarons are left out, and whether the crystal can be so doped or so heated isn't calculated.", "The remaining notes are on the crystal's structure and ground state.", "With spin–orbit coupling a gap in r²SCAN is usually too narrow, so it needn't be nearer the real one than the gap without."], "values": {"net_doping_per_cm3": [1e+18, 1e+19, 1e+20, 1e+21], "seebeck_coefficient_microvolt_per_K": {"300 K": [695, 496, 299, 108], "600 K": [747, 549, 350, 151], "900 K": [776, 578, 379, 179]}, "seebeck_coefficient_with_scattering_by_density_of_states_microvolt_per_K": {"300 K": [642, 444, 250, 81], "600 K": [727, 529, 331, 142], "900 K": [773, 575, 377, 184]}, "seebeck_coefficient_by_axis_microvolt_per_K": {"best conducting": {"300 K": [707, 509, 312, 120], "600 K": [755, 557, 358, 157], "900 K": [780, 581, 382, 181]}, "second": {"300 K": [688, 489, 292, 99], "600 K": [741, 543, 344, 146], "900 K": [771, 573, 374, 175]}, "third": {"300 K": [680, 482, 283, 89], "600 K": [737, 539, 340, 142], "900 K": [773, 575, 377, 179]}}, "conductivity_over_relaxation_time_1e18_per_ohm_m_s": {"300 K": [0.009, 0.09, 0.88, 7.2], "600 K": [0.006, 0.059, 0.59, 5.0], "900 K": [0.0045, 0.045, 0.44, 3.9]}, "conductivity_over_relaxation_time_by_axis_1e18_per_ohm_m_s": {"best conducting": {"300 K": [0.012, 0.12, 1.2, 11], "600 K": [0.0089, 0.089, 0.88, 7.8], "900 K": [0.0069, 0.069, 0.68, 6.1]}, "second": {"300 K": [0.0084, 0.083, 0.82, 6.4], "600 K": [0.0052, 0.052, 0.51, 4.3], "900 K": [0.0038, 0.038, 0.38, 3.3]}, "third": {"300 K": [0.0063, 0.062, 0.6, 4.3], "600 K": [0.0037, 0.037, 0.36, 2.9], "900 K": [0.0027, 0.027, 0.26, 2.3]}}, "fermi_level_below_the_valence_band_top_eV": {"300 K": [-0.15, -0.09, -0.03, 0.05], "600 K": [-0.36, -0.24, -0.12, 0.02], "900 K": [-0.58, -0.4, -0.22, -0.03]}, "conductivity_mass_in_electron_masses": {"300 K": [3.1, 3.1, 3.2, 3.9], "600 K": [4.7, 4.7, 4.8, 5.6], "900 K": [6.3, 6.3, 6.4, 7.2]}, "seebeck_mass_in_electron_masses": {"300 K": [4.8, 4.8, 4.7, 3.9], "600 K": [3.6, 3.6, 3.5, 3.1], "900 K": [3.0, 3.0, 2.9, 2.7]}, "highest_power_factor_over_relaxation_time_1e10_W_per_m_K2_s": {"300 K": 11, "600 K": 12, "900 K": 13}, "doping_at_that_power_factor_per_cm3": {"300 K": 4e+20, "600 K": 6e+20, "900 K": 8e+20}, "seebeck_coefficient_at_that_power_factor_microvolt_per_K": {"300 K": 183, "600 K": 194, "900 K": 196}, "gap_of_these_bands_eV": 3.27}, "structure": {"cell": {"a": 6.643, "b": 7.032, "c": 7.62, "alpha": 73.5, "beta": 89.24, "gamma": 75.84}, "sites": [["Bi", "2i", 0.2611, 0.543, 0.3678], ["Bi", "2i", 0.2647, 0.4962, 0.8777], ["Bi", "2i", 0.4883, 0.009, 0.2557], ["Sb", "1a", 0, 0, 0], ["Sb", "1b", 0, 0, 0.5], ["O", "2i", 0.0942, 0.9279, 0.2687], ["O", "2i", 0.1118, 0.7026, 0.6189], ["O", "2i", 0.1141, 0.7017, 0.0355], ["O", "2i", 0.2738, 0.0576, 0.524], ["O", "2i", 0.2741, 0.0499, 0.9424], ["O", "2i", 0.4703, 0.3775, 0.1839], ["O", "2i", 0.4722, 0.3381, 0.6371]], "relaxed_in": "r²SCAN", "starting_structure": "a measured one from the Crystallography Open Database"}, "ground_state": {"method": "r²SCAN", "program": "dft", "energy_above_hull_meV_per_atom": 0, "magnetic_order": "none"}, "notes_on_the_results": {"notes": ["The bands are r²SCAN's, corrected by a fit to HSE06's own levels at 37 k-points. Near the edges the fit misses a point that is left out of it by about 5 meV, on average.", "The bands have a gap of 3.27 eV, against a gap of 2.60 eV in r²SCAN with spin–orbit coupling.", "Within 0.3 eV of their top, the valence bands have maxima at a point near k = (−0.15, 0.22, 0.25) (2 valleys) and at the zone-boundary point k = (0, 0.5, 0.5) (one valley, 0.17 eV lower). Here k is in the reciprocal axes of the conventional cell. Valleys with a barrier of under 15 meV between them count as one.", "The remaining notes are on the crystal's structure and ground state.", "Without spin–orbit coupling, a wide gap in r²SCAN of an oxide of Bi is typically within about 10% of the measured edge of absorption."]}, "run_times": {"this_property": ["r²SCAN+SOC single point with band energies, 9 runs (22 atoms, 36 k-points): from 13 s (bands at 7 k-points) to 2.7 min (bands at 63 k-points) on 16 vCPUs, summing to 7.5 min.", "Gaussian-process model of a hybrid's correction to the bands, 3 runs: 3 to 4 s each on 4 vCPUs (AMD EPYC), summing to 10 s.", "HSE06+SOC single point with band energies, 4 runs (22 atoms, 12 k-points, light settings): from 64 s (bands at 6 k-points) to 86 s (bands at 9 k-points) on 32 vCPUs (AMD EPYC), summing to 5.1 min.", "BoltzTraP2, band interpolation and Boltzmann transport (22 atoms, 10 bands, 332 irreducible k-points): 11 s on 4 vCPUs (AMD EPYC).", "BoltzTraP2, band interpolation and search for valleys (22 atoms, 10 bands, 332 irreducible k-points): 7 s on 4 vCPUs (AMD EPYC).", "Together these used 4.7 vCPU-hours."]}}